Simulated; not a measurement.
{"formula": "NiPd3", "space_group": "P4/mmm", "property": "band gap", "method": {"name": "HSE06, without phonons or spin–orbit coupling", "program": "dft", "known_error": "In our tests HSE06 closed several narrow gaps, of up to 0.3 eV, and an optical one of 0.75 eV. A zero can also be false where the real crystal has a lower symmetry."}, "notes": ["The remaining notes are on the crystal's structure and ground state.", "r²SCAN can give a metal moments that are too large, or that the real one lacks, and can choose the wrong order."], "values": {"band_gap_eV": 0.0}, "structure": {"cell": {"a": 2.747, "c": 7.396}, "sites": [["Ni", "1a", 0, 0, 0], ["Pd", "1b", 0, 0, 0.5], ["Pd", "2h", 0.5, 0.5, 0.2277]], "relaxed_in": "r²SCAN", "starting_structure": "a guess, made by putting other elements into another crystal's structure, and relaxing or resizing it with learned potentials"}, "ground_state": {"method": "r²SCAN", "program": "dft", "energy_above_hull_meV_per_atom": 0, "band_gap_eV": 0.0, "magnetic_order": "ferromagnetic"}, "notes_on_the_results": {"notes": ["Neither spin has a gap at the Fermi level in HSE06."]}, "run_times": {"this_property": ["HSE06 single point with band energies (4 atoms, 288 k-points, bands at 9 k-points, spin-polarised): 2.7 min on 16 vCPUs (AMD EPYC).", "HSE06 single point (4 atoms, 288 k-points, spin-polarised): 41 s on 16 vCPUs (AMD EPYC).", "Together these used 55 vCPU-minutes."]}}